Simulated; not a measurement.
{"formula": "Au2ReCl8", "space_group": "P-1", "property": "one free layer's structure and bands, and the energy to peel it off the crystal", "method": {"name": "r²SCAN+rVV10", "program": "dft", "known_error": "Layers with moments or a Hubbard U are all but untested against measurement, and in our tests of r²SCAN+rVV10 on others its exfoliation energies lay within the wide scatter of measurements for three crystals and 35% under the one measurement for a fourth, and of gapless layers only graphene has been compared, whose work function it put 0.3 eV too low."}, "notes": ["Energies are for each Å² that the layer has in the crystal.", "The layer's values leave out spin–orbit coupling.", "The free layer keeps the order of spins that it has within the crystal, and no other was tried.", "Without a Hubbard U, r²SCAN can turn an insulating oxide or halide with moments into a metal, so the real layer may have a gap.", "The shortest contact between the crystal's layers is Cl–Cl.", "The layer was relaxed with about 14 Å of vacuum between its images, keeping its symmetry, and wasn't tested for distortions or unstable vibrations. Its cell is converged to about 0.3% by its stress, with any steps made between relaxations in fixed cells.", "The space group and the ground state are the bulk crystal's, as are the sizes of the errors in the later notes, though their warnings about the method hold for the layer too.", "The remaining notes are on the crystal's structure and ground state.", "Without a U, r²SCAN+rVV10 can turn an insulating oxide or halide with moments into a metal.", "The magnetic orders were compared without spin–orbit coupling, which is strong on Re, and can change which is lowest.", "r²SCAN+rVV10 can give a metal moments that are too large, or that the real one lacks, and can choose the wrong order."], "caution": "The crystal's structure or ground state is in some doubt; see the notes after the results.", "structure": {"free_layer": {"layer_group_in_its_standard_setting": "p-1", "cell": {"a": 6.192, "b": 8.662, "gamma": 101.26}, "columns": ["element", "x", "y", "height_Å", "moment_within_its_sphere_μB"], "atoms": [["Au", 0.8075, 0.5531, -0.236, -0.18], ["Au", 0.1925, 0.4469, 0.236, -0.18], ["Re", 0.0, 0.0, 0.0, 1.19], ["Cl", 0.2178, 0.1429, -1.602, 0.07], ["Cl", 0.9945, 0.7731, -1.398, -0.02], ["Cl", 0.6974, 0.0478, -1.091, 0.04], ["Cl", 0.4324, 0.6386, -0.916, -0.1], ["Cl", 0.5676, 0.3614, 0.916, -0.1], ["Cl", 0.3026, 0.9522, 1.091, 0.04], ["Cl", 0.0055, 0.2269, 1.398, -0.02], ["Cl", 0.7822, 0.8571, 1.602, 0.07]], "relaxed_in": "r²SCAN+rVV10"}, "bulk_crystal": {"cell": {"a": 6.185, "b": 6.561, "c": 6.968, "alpha": 87.03, "beta": 70.39, "gamma": 87.37}, "sites": [["Au", "2i", 0.181, 0.4604, 0.5724], ["Re", "1a", 0, 0, 0], ["Cl", "2i", 0.0817, 0.6706, 0.1233], ["Cl", "2i", 0.2532, 0.1362, 0.1315], ["Cl", "2i", 0.2886, 0.9373, 0.7014], ["Cl", "2i", 0.4741, 0.5892, 0.2917]], "relaxed_in": "r²SCAN+rVV10", "starting_structure": "a calculated one from the Alexandria database"}}, "values": {"exfoliation_energy_meV_per_Å2": 14.5, "exfoliation_energy_meV_per_atom": 74, "layer_band_gap_eV": 0.0, "layer_states_at_fermi_level_per_eV_per_atom": 0.41, "layer_work_function_eV": 6.36, "layer_magnetic_order": "ferromagnetic", "layer_net_moment_μB_per_formula_unit": 1.35, "layer_thickness_between_outermost_nuclei_Å": 3.2, "layer_strain_when_freed_percent": {"least": -7.1, "greatest": 0.6}, "layer_spacing_in_the_crystal_Å": 4.73, "shortest_contact_between_layers_Å": 3.23}, "ground_state": {"method": "r²SCAN+rVV10", "program": "dft", "energy_above_hull_meV_per_atom": 57, "magnetic_order": "ferromagnetic", "kind_of_order_is_decided_in_this_method": false}, "notes_on_the_results": {"notes": ["The layer changes its shape when it's freed, with atoms moving by up to 0.5 Å.", "The remaining notes are on the crystal's structure and ground state.", "The crystal's relaxation moved far from the starting structure.", "The magnetic order is undecided, since the lowest states are too close to rank with confidence."]}, "run_times": {"this_property": ["r²SCAN+rVV10 single point, 16 runs (11 atoms, spin-polarised): from 37 s to 3.9 min (both of those: 756 k-points) on 16 vCPUs, summing to 29 min.", "r²SCAN+rVV10 relaxation in a fixed cell, 10 runs (11 atoms, 54 k-points, spin-polarised, cell with vacuum): from 28 s (8 steps) to 91 s (6 steps) on 16 vCPUs, summing to 10 min.", "r²SCAN+rVV10 single point with band energies, 3 runs (11 atoms, 63 k-points, spin-polarised, cell with vacuum): from 36 s (bands at 181 k-points) to 84 s (bands at 34 k-points) on 16 vCPUs, summing to 3.3 min.", "Together these used 11 vCPU-hours."]}}